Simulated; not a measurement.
{"formula": "FeTiTaO6", "space_group": "P4_2nm", "property": "a calculation that gave no result", "of": {"calculation": "a slab", "settings": {"faces": 3, "most_electrons": 3000, "hybrid_electrons": 1650, "states": true, "thickness": 12, "hybrid": true}, "face": "(1 0 1)"}, "method": {"name": "a slab, for the crystal as relaxed in r²SCAN+U (U = 2.5 eV on Fe and 1.4 eV on Ti)", "program": "dft"}, "notes": ["Those differ slightly, which adds to the error of any difference between the runs, and can by itself fail a check.", "The remaining notes are on the crystal's structure and ground state.", "In our tests on oxides, the gap in r²SCAN with a U missed measured ones by 0.5 eV on average, and was about as often too wide as too narrow.", "r²SCAN+U can choose the wrong magnetic order, or give one to a crystal that really has none."], "structure": {"cell": {"a": 4.654, "c": 9.057}, "sites": [["Fe", "2a", 0, 0, 0], ["Ti", "2a", 0, 0, 0.3319], ["Ta", "2a", 0, 0, 0.6661], ["O", "4c", 0.1928, 0.1928, 0.4977], ["O", "4c", 0.1971, 0.1971, 0.1698], ["O", "4c", 0.2004, 0.2004, 0.8282]], "relaxed_in": "r²SCAN+U (U = 2.5 eV on Fe and 1.4 eV on Ti)", "starting_structure": "a calculated one from the Materials Project"}, "ground_state": {"method": "r²SCAN+U", "program": "dft", "energy_above_hull_meV_per_atom": 14, "magnetic_order": "antiferromagnetic"}, "notes_on_the_results": {"notes": ["The slab of (1 0 1) gave no values. A run needed more time or memory than it was given."]}, "run_times": {"this_calculation": ["The learned potential PET-OMat, first guess at the structure, which DFT may not use (36 atoms): 9 s on 4 vCPUs (Intel Xeon).", "The learned potential PET-OMat, screening and relaxations of candidate slabs, 5 runs: from 11 s (at most 96 atoms) to 11 min (at most 200 atoms, 8 faces) on 16 vCPUs (AMD EPYC), summing to 20 min.", "r²SCAN+U relaxation in a fixed cell (144 atoms, 4 k-points, spin-polarised, cell with vacuum, 6 steps): 3.6 min on 16 vCPUs (AMD EPYC).", "r²SCAN+U single point (144 atoms, 6 k-points, spin-polarised, cell with vacuum): 3.5 min on 16 vCPUs (AMD EPYC).", "r²SCAN+U single point (36 atoms, 48 k-points, spin-polarised): 1.8 min on 4 vCPUs (Intel Xeon 6975P-C).", "r²SCAN+U relaxation in a fixed cell, 3 runs (spin-polarised, cell with vacuum): from 1.8 min (72 atoms, 8 k-points, 8 steps) to 10 min (216 atoms, 4 k-points, 8 steps) on 16 vCPUs (AMD EPYC), summing to 15 min.", "r²SCAN+U single point, 7 runs (spin-polarised): from 24 s (72 atoms, 6 k-points, cell with vacuum) to 8.0 min (216 atoms, 6 k-points, cell with vacuum) on 16 vCPUs (AMD EPYC), summing to 16 min.", "r²SCAN+U single point with band energies, 3 runs (spin-polarised): from 17 s (36 atoms, 45 k-points, bands at 1 k-point) to 19 min (216 atoms, 6 k-points, bands at 14 k-points, cell with vacuum) on 16 vCPUs (AMD EPYC), summing to 26 min.", "HSE06 single point with band energies (36 atoms, 45 k-points, bands at 7 k-points, spin-polarised): 2.1 min on 32 vCPUs (AMD EPYC).", "HSE06 single point, 2 runs (spin-polarised, cell with vacuum): 4.2 min (72 atoms, 6 k-points) and 7.3 min (144 atoms, 2 k-points) on 16 vCPUs (AMD EPYC).", "r²SCAN+U single point (180 atoms, 6 k-points, spin-polarised, cell with vacuum): 43 min on 32 vCPUs (AMD EPYC).", "r²SCAN+U single point, out of memory (180 atoms, 36 k-points, spin-polarised, cell with vacuum): 77 s on 32 vCPUs (Intel Xeon).", "Together these used 50 vCPU-hours."]}}